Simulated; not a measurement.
{"formula": "C2H8Li2N8O8", "space_group": "C2/c", "property": "phonon spectrum", "method": {"name": "harmonic phonons by finite displacements in r²SCAN+rVV10", "program": "The DFT code for the forces and phonopy 4.13 for the interpolation, with our own scripts for the force constants and sums", "known_error": "In our tests of r²SCAN on insulators without moments, the highest optical frequency at Γ, without any longitudinal shift, was typically 1.3% from the measured one (91 crystals) and the entropy at 298 K 1.2% (62), with nine in ten within about 6 and 4%, but one soft polar mode was 30% too low."}, "notes": ["The force constants are from frozen waves at 6 distinct wavevectors, on a superlattice that is at least 12 Å across.", "The LO–TO splitting is from Born charges and ε∞ found by perturbation theory with r²SCAN.", "The optical frequencies at Γ are without the shift of the longitudinal modes.", "The sums over the modes are given whether or not the crystal survives to each temperature, and leave out anharmonicity and thermal expansion.", "An instability between the calculated wavevectors could be missed, as could a weak one to a uniform strain.", "The Debye temperature is that of a Debye spectrum with the same mean frequency, and can lie far from the usual one, which rests on the sound waves.", "The dispersion's lines are in the reciprocal axes of the conventional cell, and run from Γ up to the wave that doubles the primitive cell. A point with * is interpolated, which is least sure for the lowest branches, and can make a real mode imaginary. At ζ = 0 the longitudinal modes have their shift for that direction. Only the lowest and the highest modes are listed, and … stands for the rest.", "Wavevectors q are in the reciprocal axes of the conventional cell. After ≡ comes the shortest equivalent one.", "The remaining notes are on the crystal's structure and ground state.", "The gap in r²SCAN+rVV10 is typically 20 to 30% too narrow, by our tests."], "caution": "Some of these results are doubtful; see the notes after them.", "values": {"has_imaginary_modes": null, "highest_frequency_cm-1": 3613, "optical_frequencies_at_gamma_cm-1": [59, 65, 67, 71, 83, 89, 105, 105, 108, 120, 127, 128, 132, 134, 136, 138, 147, 152, 154, 155, 156, 157, 158, 162, 171, 178, 180, 188, 191, 192, 192, 200, 202, 222, 228, 231, 234, 240, 245, 249, 251, 252, 254, 256, 259, 260, 262, 276, 277, 278, 291, 320, 327, 332, 341, 349, 359, 394, 397, 412, 418, 420, 428, 438, 448, 450, 451, 451, 461, 514, 521, 534, 554, 561, 563, 563, 572, 616, 624, 626, 629, 632, 655, 658, 684, 685, 688, 691, 693, 696, 718, 725, 731, 744, 747, 749, 751, 763, 768, 768, 772, 774, 776, 778, 780, 792, 792, 796, 804, 826, 826, 918, 918, 922, 923, 1049, 1051, 1072, 1076, 1088, 1090, 1101, 1109, 1293, 1307, 1327, 1335, 1342, 1347, 1384, 1394, 1403, 1413, 1421, 1422, 1425, 1427, 1488, 1496, 1513, 1515, 1664, 1665, 1669, 1673, 1686, 1686, 1700, 1701, 3370, 3371, 3395, 3397, 3523, 3526, 3527, 3528, 3569, 3570, 3571, 3571, 3587, 3589, 3591, 3598], "highest_longitudinal_frequency_at_gamma_cm-1": 3613, "frequencies_at_zone_boundary_cm-1": {"q = (0, 0, 1/2)": [30, 30, 52, 52, 65, 65, 78, 78, 84, 84, 108, 108, 119, 119, 126, 126, 140, 140, 147, 147, 150, 150, 152, 152, 166, 166, 170, 170, 177, 177, 184, 184, 196, 196, 205, 205, 224, 224, 232, 232, 241, 241, 249, 249, 255, 255, 256, 256, 264, 264, 274, 274, 292, 292, 329, 329, 339, 339, 355, 355, 395, 395, 410, 410, 431, 431, 441, 441, 451, 451, 456, 456, 518, 518, 543, 543, 564, 564, 570, 570, 620, 620, 629, 629, 639, 639, 676, 676, 690, 690, 692, 692, 709, 709, 736, 736, 747, 747, 753, 753, 769, 769, 772, 772, 776, 776, 781, 781, 793, 793, 800, 800, 826, 826, 918, 918, 923, 923, 1050, 1050, 1075, 1075, 1089, 1089, 1110, 1110, 1311, 1311, 1332, 1332, 1344, 1344, 1394, 1394, 1410, 1410, 1422, 1422, 1425, 1425, 1496, 1496, 1514, 1514, 1664, 1664, 1671, 1671, 1686, 1686, 1700, 1700, 3371, 3371, 3396, 3396, 3526, 3526, 3527, 3527, 3570, 3570, 3571, 3571, 3588, 3588, 3596, 3596], "q = (1, 0, 0) ≡ (0, 1, 0)": [30, 48, 58, 66, 83, 87, 87, 95, 104, 111, 111, 113, 113, 117, 129, 131, 134, 134, 147, 151, 151, 153, 156, 159, 159, 161, 167, 180, 180, 186, 190, 191, 193, 194, 194, 200, 217, 222, 226, 234, 234, 236, 240, 248, 249, 251, 254, 257, 258, 265, 274, 276, 282, 289, 319, 336, 341, 345, 349, 350, 400, 402, 408, 415, 420, 427, 440, 448, 452, 453, 453, 466, 502, 519, 556, 559, 560, 563, 577, 580, 607, 609, 622, 631, 640, 652, 665, 682, 686, 687, 694, 696, 697, 718, 726, 728, 734, 747, 753, 756, 763, 767, 770, 773, 773, 777, 780, 780, 792, 794, 796, 799, 826, 827, 918, 919, 922, 923, 1048, 1051, 1073, 1075, 1091, 1092, 1103, 1106, 1293, 1303, 1327, 1335, 1348, 1353, 1387, 1396, 1403, 1410, 1422, 1423, 1436, 1437, 1488, 1495, 1513, 1515, 1666, 1667, 1670, 1674, 1685, 1688, 1701, 1703, 3371, 3372, 3415, 3422, 3523, 3528, 3529, 3530, 3567, 3572, 3574, 3584, 3586, 3593, 3597, 3602], "q = (1/2, 1/2, 1/2)": [42, 58, 64, 71, 75, 75, 87, 88, 93, 100, 101, 108, 112, 119, 121, 129, 131, 139, 143, 148, 150, 153, 159, 162, 164, 168, 173, 174, 178, 181, 183, 186, 189, 193, 194, 203, 212, 216, 225, 226, 236, 242, 244, 246, 252, 266, 267, 269, 271, 273, 276, 280, 284, 286, 332, 333, 338, 341, 351, 354, 396, 398, 408, 412, 427, 431, 441, 443, 445, 450, 452, 452, 509, 518, 540, 552, 558, 571, 575, 579, 608, 609, 629, 629, 642, 644, 660, 662, 689, 689, 698, 699, 711, 712, 724, 731, 744, 745, 749, 751, 756, 764, 766, 771, 773, 776, 780, 781, 790, 796, 799, 802, 825, 828, 920, 920, 923, 923, 1051, 1052, 1074, 1075, 1088, 1090, 1106, 1106, 1299, 1320, 1320, 1334, 1335, 1338, 1397, 1403, 1409, 1412, 1417, 1433, 1436, 1458, 1493, 1498, 1513, 1513, 1659, 1665, 1665, 1667, 1693, 1694, 1698, 1701, 3379, 3379, 3394, 3394, 3524, 3525, 3529, 3530, 3568, 3570, 3576, 3579, 3587, 3591, 3596, 3602], "q = (1/2, 1/2, 0)": [55, 56, 61, 71, 80, 83, 87, 88, 90, 97, 101, 104, 111, 112, 125, 130, 134, 136, 145, 149, 151, 153, 158, 162, 164, 165, 171, 171, 180, 181, 182, 186, 191, 192, 194, 196, 207, 220, 223, 230, 242, 248, 254, 255, 257, 258, 262, 264, 265, 273, 274, 278, 284, 285, 324, 331, 338, 348, 353, 354, 397, 398, 410, 417, 425, 426, 441, 445, 446, 448, 452, 452, 509, 517, 536, 554, 558, 572, 575, 585, 608, 610, 620, 626, 642, 648, 654, 670, 686, 691, 698, 704, 704, 717, 728, 732, 735, 738, 746, 751, 761, 764, 767, 768, 777, 777, 780, 781, 792, 793, 801, 802, 826, 826, 920, 920, 923, 923, 1051, 1052, 1074, 1074, 1088, 1089, 1105, 1107, 1301, 1306, 1329, 1335, 1336, 1338, 1398, 1400, 1409, 1412, 1428, 1434, 1440, 1446, 1496, 1496, 1513, 1513, 1659, 1665, 1666, 1666, 1692, 1695, 1698, 1702, 3378, 3379, 3394, 3394, 3523, 3526, 3529, 3530, 3568, 3571, 3572, 3580, 3587, 3590, 3598, 3601], "q = (1, 0, 1/2) ≡ (0, 1, 1/2)": [62, 62, 66, 66, 80, 80, 89, 89, 96, 96, 108, 108, 119, 119, 125, 125, 140, 140, 145, 145, 152, 152, 159, 159, 166, 166, 175, 175, 181, 181, 184, 184, 197, 197, 200, 200, 221, 221, 225, 225, 237, 237, 240, 240, 246, 246, 260, 260, 264, 264, 271, 271, 291, 291, 331, 331, 340, 340, 350, 350, 401, 401, 409, 409, 428, 428, 442, 442, 452, 452, 454, 454, 512, 512, 558, 558, 562, 562, 579, 579, 607, 607, 629, 629, 636, 636, 675, 675, 688, 688, 696, 696, 701, 701, 731, 731, 750, 750, 753, 753, 766, 766, 770, 770, 777, 777, 779, 779, 794, 794, 795, 795, 826, 826, 918, 918, 922, 922, 1049, 1049, 1074, 1074, 1091, 1091, 1106, 1106, 1298, 1298, 1333, 1333, 1350, 1350, 1394, 1394, 1404, 1404, 1422, 1422, 1434, 1434, 1493, 1493, 1514, 1514, 1668, 1668, 1670, 1670, 1686, 1686, 1702, 1702, 3371, 3371, 3418, 3418, 3525, 3525, 3529, 3529, 3569, 3569, 3579, 3579, 3587, 3587, 3601, 3601]}, "dispersion_cm-1": {"(ζ, 0, 0)": {"ζ = 0": [0, 0, 0, 59, 66, 67, 71, 83, 89, 105, 107, 108, 120, 127, 128, 132, 134, "…", 3573, 3587, 3589, 3598, 3612], "ζ = 1/2*": [56, 59, 69, 70, 76, 84, 84, 86, 88, 94, 99, 106, 109, 113, 121, "…", 3580, 3588, 3590, 3598, 3600], "ζ = 1": [30, 48, 58, 66, 83, 87, 87, 95, 104, 111, 111, 113, 113, 117, 129, 131, "…", 3584, 3586, 3593, 3597, 3602]}, "(0, ζ, 0)": {"ζ = 0": [0, 0, 0, 59, 65, 67, 71, 83, 89, 105, 106, 108, 120, 127, 128, 132, 134, "…", 3587, 3589, 3591, 3591, 3603], "ζ = 1/2*": [17, 34, 57, 70, 72, 73, 85, 85, 92, 99, 108, 114, 119, 121, 129, "…", 3586, 3587, 3592, 3595, 3603], "ζ = 1": [31, 48, 58, 66, 83, 87, 87, 95, 104, 111, 111, 113, 113, 117, 129, 131, "…", 3584, 3586, 3593, 3597, 3602]}, "(0, 0, ζ)": {"ζ = 0": [0, 0, 0, 59, 65, 67, 71, 83, 89, 105, 106, 108, 120, 127, 128, 132, 135, "…", 3571, 3587, 3589, 3595, 3598], "ζ = 1/4*": [15, 27, 34, 48, 69, 72, 75, 77, 81, 104, 108, 109, 113, 119, 127, "…", 3571, 3587, 3588, 3596, 3597], "ζ = 1/2": [30, 30, 52, 52, 65, 65, 78, 78, 84, 84, 108, 108, 119, 119, 126, 126, 140, 140, 147, 147, 150, 150, 152, 152, 166, 166, 170, 170, 177, 177, "…", 3527, 3527, 3569, 3569, 3571, 3571, 3588, 3588, 3596, 3596]}}, "density_of_states": {"bin_width_cm-1": 200, "percent_of_modes": [21, 16, 11, 18, 4, 5, 5, 6, 5, 0, 0, 0, 0, 0, 0, 0, 2, 7, 0]}, "mean_frequency_cm-1": 912, "mean_frequency_by_element_cm-1": {"Li": 330, "C": 918, "O": 425, "N": 757, "H": 1697}, "debye_temperature_of_the_mean_frequency_K": 1749, "widest_gap_cm-1": 1667, "branch_groups": [{"branches": 54, "range_cm-1": [0, 292], "kinetic_energy_percent": {"O": 60, "N": 22}}, {"branches": 6, "range_cm-1": [315, 363], "kinetic_energy_percent": {"Li": 47, "O": 29, "N": 16}}, {"branches": 12, "range_cm-1": [394, 466], "kinetic_energy_percent": {"N": 43, "Li": 27, "O": 20}}, {"branches": 2, "range_cm-1": [502, 521], "kinetic_energy_percent": {"H": 84, "O": 10}}, {"branches": 6, "range_cm-1": [534, 586], "kinetic_energy_percent": {"H": 37, "C": 21, "N": 20, "O": 20}}, {"branches": 32, "range_cm-1": [604, 805], "kinetic_energy_percent": {"H": 57, "N": 26, "O": 13}}, {"branches": 2, "range_cm-1": [825, 828], "kinetic_energy_percent": {"C": 51, "N": 42}}, {"branches": 4, "range_cm-1": [918, 923], "kinetic_energy_percent": {"N": 78, "O": 20}}, {"branches": 2, "range_cm-1": [1048, 1053], "kinetic_energy_percent": {"O": 39, "N": 38, "C": 23}}, {"branches": 2, "range_cm-1": [1071, 1076], "kinetic_energy_percent": {"N": 86, "O": 12}}, {"branches": 2, "range_cm-1": [1088, 1092], "kinetic_energy_percent": {"N": 66, "C": 25}}, {"branches": 2, "range_cm-1": [1101, 1118], "kinetic_energy_percent": {"N": 57, "O": 31, "C": 11}}, {"branches": 6, "range_cm-1": [1293, 1353], "kinetic_energy_percent": {"N": 74, "C": 13, "O": 12}}, {"branches": 8, "range_cm-1": [1384, 1458], "kinetic_energy_percent": {"N": 56, "C": 29, "O": 14}}, {"branches": 4, "range_cm-1": [1487, 1518], "kinetic_energy_percent": {"N": 60, "C": 39}}, {"branches": 4, "range_cm-1": [1659, 1674], "kinetic_energy_percent": {"H": 92}}, {"branches": 4, "range_cm-1": [1685, 1703], "kinetic_energy_percent": {"H": 93}}, {"branches": 2, "range_cm-1": [3370, 3379], "kinetic_energy_percent": {"H": 94}}, {"branches": 2, "range_cm-1": [3393, 3427], "kinetic_energy_percent": {"H": 94}}, {"branches": 4, "range_cm-1": [3522, 3531], "kinetic_energy_percent": {"H": 95}}, {"branches": 8, "range_cm-1": [3567, 3613], "kinetic_energy_percent": {"H": 94}}], "zero_point_energy_meV_per_atom": 169.5, "vibrational_free_energy_meV_per_atom": {"50 K": 169, "100 K": 168, "200 K": 162, "298 K": 151, "600 K": 93, "1000 K": -27}, "vibrational_entropy_J_per_K_mol_atoms": {"50 K": 1.0, "100 K": 3.4, "200 K": 8.5, "298 K": 12.9, "600 K": 23.7, "1000 K": 33.6}, "isochoric_heat_capacity_J_per_K_mol_atoms": {"50 K": 2.1, "100 K": 5.3, "200 K": 9.6, "298 K": 12.6, "600 K": 17.9, "1000 K": 20.9}, "isochoric_specific_heat_at_298_K_J_per_g_K": 1.24, "mean_on_site_force_constant_N_per_m": {"Li": 51, "C": 760, "O": 467, "N": 655, "H": 270}, "rms_displacement_along_one_axis_at_298_K_Å": null, "rms_displacement_along_one_axis_at_0_K_Å": null, "rms_displacement_by_axis_at_298_K_Å": null}, "structure": {"cell": {"a": 6.087, "b": 14.626, "c": 11.229, "beta": 101.27}, "sites": [["Li", "8f", 0.0833, 0.0284, 0.1339], ["C", "8f", 0.16, 0.2395, 0.188], ["O", "8f", 0.0934, 0.0892, 0.5404], ["O", "8f", 0.1047, 0.2999, 0.5497], ["O", "8f", 0.1148, 0.4017, 0.8943], ["O", "8f", 0.2241, 0.0097, 0.8147], ["N", "8f", 0.0615, 0.3196, 0.9048], ["N", "8f", 0.0764, 0.1597, 0.216], ["N", "8f", 0.0807, 0.321, 0.2208], ["N", "8f", 0.1672, 0.2483, 0.8711], ["H", "8f", 0.0079, 0.1372, 0.5708], ["H", "8f", 0.1463, 0.4722, 0.6515], ["H", "8f", 0.2186, 0.1215, 0.5169], ["H", "8f", 0.2141, 0.4285, 0.1883]], "relaxed_in": "r²SCAN+rVV10", "starting_structure": "a measured one from the Crystallography Open Database"}, "ground_state": {"method": "r²SCAN+rVV10", "program": "dft", "energy_above_hull_meV_per_atom": 416, "magnetic_order": "none"}, "notes_on_the_results": {"notes": ["The zone's boundary is listed only where a wave doubles the cell. The softest mode there has 46% of its kinetic energy on O and 39% on N, and moves the atoms mostly along b.", "A mode at Γ or on the zone's boundary is too soft, beside the calculation's noise, to be sure of its frequency or that it's real, so the displacements are unsettled and may be far off, and the sums at 50 to 200 K are less sure than the rest."]}, "run_times": {"this_property": ["r²SCAN+rVV10 single point, 382 runs: from 16 s (56 atoms, 96 k-points) to 3.0 min (112 atoms, 48 k-points) on 16 vCPUs, summing to 7.4 h.", "r²SCAN DFPT permittivity and Born charges with their ground state (56 atoms, 30 k-points, further k-points of its own for the field's response): 2.0 min on 16 vCPUs (Intel Xeon).", "phonopy, phonon spectrum and thermal properties from given force constants (56 atoms): 79 s on 4 vCPUs (Intel Xeon).", "phonopy, phonon density of states from given force constants (56 atoms): 24 s on 4 vCPUs (Intel Xeon).", "phonopy, phonon dispersion from given force constants (56 atoms): 4 s on 4 vCPUs (Intel Xeon).", "Together these used 120 vCPU-hours."]}}